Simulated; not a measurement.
{"formula": "ThCr4Al8", "space_group": "I4/mmm", "property": "magnetic ground state among collinear orders", "method": {"name": "r²SCAN", "program": "dft", "known_error": "On metals of V to Ni other than oxides and halides in our tests, it told rightly whether a magnet has a net moment or is an antiferromagnet in 82 of 96, made strong magnets' net moments 14% too large on average, and gave moments to 13 of 22 that have no magnetic order. Its competing phases and elements may have used one too. Put on one zero, their energies agreed within 0.13 meV per atom in nine of ten, but about one magnetic run in fifty ended in another state."}, "notes": ["The moments are spins alone, and a site's is that within a sphere whose radius is about 0.4 of its atom's shortest bond.", "The values with spin–orbit coupling rest on a further run, with no atom moved and the spins started along c. All the others leave it out.", "r²SCAN puts the magnetic metals Cr, Fe and Co too low in energy beside many of their compounds, so one that has been made can seem unstable, most of all where that element is among its competing phases.", "r²SCAN can give a metal moments that are too large, or that the real one lacks, and can choose the wrong order."], "caution": "Some of these results are doubtful; see the notes after them.", "structure": {"cell": {"a": 9.096, "c": 5.186}, "sites": [["Th", "2a", 0, 0, 0], ["Cr", "8f", 0.25, 0.25, 0.25], ["Al", "8i", 0.3529, 0, 0], ["Al", "8j", 0.2753, 0.5, 0]], "relaxed_in": "r²SCAN", "starting_structure": "a calculated one from the Materials Project"}, "values": {"magnetic_order": "antiferromagnetic", "kind_of_order_is_decided_in_this_method": true, "net_moment_μB_per_formula_unit": 0.0, "site_moments_μB": {"Cr": [2.89, -2.89]}, "with_spin_orbit": {"sizes_of_spin_moments_μB": {"Cr": 2.89}}, "without_it_on_the_same_k_points": {"sizes_of_spin_moments_μB": {"Cr": 2.89}}, "list_of_orders": [{"order": "the ground state's order (spins opposed in all of the Cr–Cr pairs at 2.59 Å and none at 4.55 Å)", "energy_meV_per_magnetic_atom": -496}, {"order": "spins opposed in all of the Cr–Cr pairs at 2.59 Å and half at 4.55 Å", "energy_meV_per_magnetic_atom": -352}, {"order": "spins opposed in all of the Cr–Cr pairs at 2.59 Å and all at 4.55 Å", "energy_meV_per_magnetic_atom": -272}, {"order": "spins opposed in half of the Cr–Cr pairs at 2.59 Å and half at 4.55 Å", "energy_meV_per_magnetic_atom": -174}, {"order": "parallel spins (1.5 μB on Cr)", "energy_meV_per_magnetic_atom": 0}]}, "ground_state": {"method": "r²SCAN", "program": "dft", "energy_above_hull_meV_per_atom": 6}, "notes_on_the_results": {"notes": ["By their coarse meshes of k-points, the list's energies can be several meV off.", "Spins are opposed in all of the Cr–Cr pairs at 2.59 Å. The spins form alternating (001) layers, 2.6 Å apart.", "This is the lowest state found from 22 collinear starts. The list's distances and energies, per Cr, are from rougher runs with fewer k-points, on one structure close to the final one. With the two compared states relaxed and with the full k-points, this state lies 331 meV per Cr below parallel spins. The list leaves out further states, from +29 up."]}}